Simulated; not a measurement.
{"formula": "Cu9Zn2Ga", "space_group": "P4/mmm", "property": "orbital make-up of the electronic states", "method": {"name": "r²SCAN, with Löwdin's projections of the states", "program": "our DFT code", "known_error": "In our tests on 61 crystals, our DFT code and VASP agreed within 0.05 eV on a centre and 1 point on a share nine times in ten, but another choice of orbitals often changes a share by 10 to 60% of itself, and typically moves a centre by 0.1 eV, or by 0.3 for an early metal's d and 0.7 for a metal's p."}, "notes": ["Our DFT code projects the states on free atoms' orbitals, made orthogonal by Löwdin's method, and our own script averages over energy, so counts and shares are approximate.", "A shell's centre is the mean energy of the middle 80% of its filled states, over all its element's atoms, and its marks are the means around their 10% and 90% points. Its count includes its share of the bonds, so a formally empty shell has one too.", "In our tests against measurement (in arXiv:1505.05245 and arXiv:2007.11150), r²SCAN put the d states of Zn and Cd 1.6 to 3.2 eV too high.", "Energies are from the Fermi level, and states are counted down to −12 eV, or −17 for Zn 3d, Ga 4s and Ga 4p. A shell may have gaps between its marks, so its centre is a mean and needn't be a level. Weight in a distant band can pull a mark far out, and the centre too.", "Densities of states are of both spins, and are converged to about 5%, except beside narrow peaks and in dips. Those at the Fermi level are averaged over about 0.1 eV, so beside a steep edge they take in its tail."], "caution": "Some of these results are doubtful; see the notes after them.", "structure": {"cell": {"a": 3.645, "c": 10.83}, "sites": [["Cu", "1a", 0, 0, 0], ["Cu", "2e", 0, 0.5, 0.5], ["Cu", "2g", 0, 0, 0.334], ["Cu", "4i", 0, 0.5, 0.1676], ["Zn", "2h", 0.5, 0.5, 0.3345], ["Ga", "1c", 0.5, 0.5, 0]], "relaxed_in": "r²SCAN", "starting_structure": "a calculated one from the Alexandria database"}, "values": {"filled_shells": {"Cu 3d": {"electrons_per_atom": 9.8, "centre_eV": -3.28, "lower_mark_eV": -4.6, "upper_mark_eV": -2.2}, "Zn 3d": {"electrons_per_atom": 10.0, "centre_eV": -7.71, "lower_mark_eV": -7.9, "upper_mark_eV": -7.0}, "Ga 4s": {"electrons_per_atom": 1.4, "centre_eV": -7.11, "lower_mark_eV": -10.2, "upper_mark_eV": -1.5}, "Ga 4p": {"electrons_per_atom": 2.9, "centre_eV": -4.15, "lower_mark_eV": -7.7, "upper_mark_eV": -0.5}}, "states_at_the_fermi_level_per_eV_per_atom": 0.27, "mean_states_per_eV_per_atom_in_ranges_from_the_fermi_level": {"−1.5 to 0 eV": 0.29, "−0.3 to 0 eV": 0.32, "0 to 0.3 eV": 0.26, "0 to 1.5 eV": 0.24}, "shares_at_the_fermi_level_percent": {"Cu 3d": 26, "Ga 4p": 15, "Ga 4s": 2, "the rest": 56}, "states_at_the_fermi_level_per_eV_per_atom_of_its_element": {"Cu 3d": 0.095, "Zn 3d": 0.007, "Ga 4s": 0.075, "Ga 4p": 0.48}}, "ground_state": {"method": "r²SCAN", "program": "our DFT code", "energy_above_hull_meV_per_atom": 5, "magnetic_order": "none"}, "notes_on_the_results": {"notes": ["Within 1.5 eV of the Fermi level the density of states, per eV and atom and averaged over about 0.1 eV, is highest (0.35) at −0.75 eV. Within 1.5 eV of the Fermi level it is lowest (0.21) at +1.35 eV.", "The rest of the states lies in shells that aren't named, such as most elements' outer s, or in no orbital, as between the atoms. At the Fermi level it is so large that the named shells are a poor description. Most metals' empty p shells aren't projected on, so their neighbours' counts and shares take in part of that weight."]}, "run_times": {"this_property": ["Our DFT code, r²SCAN single point with density of states (12 atoms, 400 k-points, 1,944-point k-mesh for the density of states): 28 s on 16 vCPUs (AMD EPYC)."]}}